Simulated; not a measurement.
{"formula": "Sr4GaMoO8", "space_group": "Cmmm", "property": "effective masses", "method": {"name": "r²SCAN+U without spin–orbit coupling or phonons, as the bare bands' conductivity masses, averaged over each edge's carriers at 300 K", "program": "The DFT code and BoltzTraP2 26.3.1"}, "notes": ["A carrier's mass is the harmonic mean over directions.", "The distance to the next band is the least at one k-point, among the states within 0.1 eV of the edge.", "The moments are held in their order, which a real crystal may have lost at 300 K. Another order, even of nearly the same energy, can halve or double a heavy mass.", "Values are capped at 50 mₑ. A heavier mass is only rough, and the interpolation's noise can make it far too light.", "These masses can depend strongly on the U, and with the same U two codes differed by a quarter in one of our tests. Real carriers in such a crystal may hop as small polarons, which are left out.", "The remaining notes are on the crystal's structure and ground state.", "The gap in r²SCAN+U may be too narrow, but a U on Mo or W can also open a gap in a crystal that is really a metal.", "r²SCAN+U can choose the wrong magnetic order, or give one to a crystal that really has none.", "A U can give moments to a compound with one d electron that really has none, as it does the metal SrVO₃, and VO₂, whose ions really pair."], "caution": "Some of these results are doubtful; see the notes after them.", "values": {"electron_mass_mₑ": 1.9, "electron_masses_by_direction_mₑ": {"along a": 0.91, "along c": 2.2, "along b": "over 50"}, "electron_density_of_states_mass_mₑ": 3.2, "effective_density_of_conduction_states_at_300_K_per_cm3": 1.4e+20, "distance_to_the_next_conduction_band_of_its_spin_eV": 0.08, "hole_mass_mₑ": 33, "hole_masses_by_direction_mₑ": {"along a": 13, "along b": "over 50", "along c": "over 50"}, "hole_density_of_states_mass_mₑ": 15, "effective_density_of_valence_states_at_300_K_per_cm3": 1.4e+21, "distance_to_the_next_valence_band_of_its_spin_eV": 1.37}, "structure": {"cell": {"a": 5.487, "b": 12.633, "c": 5.554}, "sites": [["Sr", "4i", 0, 0.3515, 0], ["Sr", "4j", 0, 0.1452, 0.5], ["Ga", "2a", 0, 0, 0], ["Mo", "2c", 0.5, 0, 0.5], ["O", "4i", 0, 0.1579, 0], ["O", "4j", 0, 0.3391, 0.5], ["O", "8o", 0.2549, 0, 0.2508]], "relaxed_in": "r²SCAN+U (U = 2.7 eV on Mo)", "starting_structure": "a guess, made by putting other elements into another crystal's structure, and relaxing or resizing it with learned potentials"}, "ground_state": {"method": "r²SCAN+U", "program": "dft", "energy_above_hull_meV_per_atom": 0, "magnetic_order": "antiferromagnetic"}, "notes_on_the_results": {"notes": ["Electrons: 0.91 mₑ along a, 2.23 along c and 79 along b, with a harmonic mean of 1.93. Their density-of-states mass, with all bands and valleys, is 3.17 mₑ. At the edge's own wavevector, the next band of its spin lies 0.29 eV higher. Among the states within 0.1 eV of the edge, that vertical distance falls to about 0.08 eV.", "Holes: 12.8 mₑ along a, 160 along b and 200 along c, with a harmonic mean of 33.5. Their density-of-states mass, with all bands and valleys, is 14.9 mₑ. At the edge's own wavevector, the next band of its spin lies 1.37 eV lower. Among the states within 0.1 eV of the edge, that vertical distance is no smaller.", "The magnetic cell is twice as large as the crystal's primitive cell. That folds the bands, so the next band can be the same one, brought from another wavevector."], "on_the_method": {"known_error": "We have no test on magnets or on bands as narrow as its holes', whose masses depend strongly on the functional and the U, and whose real carriers often hop as small polarons."}}, "run_times": {"this_property": ["r²SCAN+U single point with band energies, 6 runs (28 atoms, 135 k-points, spin-polarised): from 21 s (bands at 1 k-point) to 2.5 min (bands at 320 k-points) on 16 vCPUs (AMD EPYC), summing to 8.6 min.", "BoltzTraP2, band interpolation and Boltzmann transport (28 atoms, 6 bands, 392 irreducible k-points): 5 s on 4 vCPUs (Intel Xeon).", "Together these used 2.3 vCPU-hours."]}}